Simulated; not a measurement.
{"title": "On amorphous SiO₂ with 1.4 free OH per nm², one Si atom takes 1 hfac", "sort": "removal by an acid", "process": "A model of a step in thermal atomic layer etching. Materials and reagents are varied systematically, so this pair needn't be a known or workable etch.", "surface": "amorphous SiO₂ with 1.4 free OH per nm². The reacting atom is one of the top Si atoms, chosen for its low coordination. It starts with 4 O as neighbours.", "notation": "Each energy is that of its equation's right side less the left, so it's negative where energy is released. What isn't in square brackets is a gas. hfac is hexafluoroacetylacetonate.", "series": [{"series": "On oxides, a metal atom takes 1 hfac", "what_changes": "the surface", "here": "amorphous SiO₂ with 1.4 free OH per nm²"}, {"series": "On amorphous SiO₂ with 1.4 free OH per nm², one Si atom takes 1 of an anionic ligand", "what_changes": "the ligand", "here": "hfac"}, {"series": "On amorphous SiO₂ with 1.4 free OH per nm², one Si atom takes one hfac after another", "what_changes": "their number", "here": 1}], "method": {"slab": "The slab was cut from a glass that the learned potential PET-MAD-S 1.6 quenched from the melt, and that r²SCAN+rVV10 relaxed to zero stress. Its lower part is held, and the cut bonds there are capped with H or OH. That potential chose which silanols to condense, and annealed the top, and r²SCAN+rVV10 then chose among several forms. For this record DFT relaxed all but the 34 held atoms of the slab's 95 (Si₂₉H₈O₅₈), in a periodic cell of 12.05 by 12.04 Å at 91° (1.45 nm²) that is 30 Å high.", "dft": "Plane-wave PAW DFT in our DFT code, with a cutoff of 570 eV (around which the plane waves fade out), the Γ point alone, Gaussian smearing of 0.02 eV and a dipole correction. Each gas is one molecule in a box, at the same cutoff. Structures were converged on r²SCAN+rVV10's own forces, to 0.03 eV/Å unless a doubt says otherwise, by our optimiser, in which a learned potential only chooses the next point. Each energy is then a single point with a search for lower electronic states, magnetic ones included. The values in HSE06-D3(BJ), rev-vdW-DF2, RPBE and ωB97M-V are such single points on r²SCAN+rVV10's structures, and not those methods' own minima or saddles. RPBE has no dispersion term, so can put a state that dispersion binds, as it does a large adsorbed molecule, far too high.", "search": "Each changed surface was searched with the potential PET-MAD-S 1.6, learned from r²SCAN without spin, with D3(BJ) added, in 576 relaxations from random starts, short hot dynamics, ligands placed anew, hops of anions and hops of protons. Only forms in which every ligand is whole and bonded to the reacting atom, and no other metal atom has moved by over 1.6 Å, were counted. None was counted in which a bridge between two other Si has opened. Those counts include a deeper search, from new starts and with more moves of anions, for the surface with 1 hfac on its Si atom and 1 H on its O atoms. More starts were then made from these states' forms and their relatives' (with other ligands, or more or fewer, on this slab or a like one), and most were first relaxed and ranked with a second learned potential. Such a start led DFT to the given form of [the surface with 1 hfac on its Si atom and 1 H on its O atoms]. This record's counts and times leave out that ranking, and the starts that weren't kept. Molecules' shapes and spins were searched with the learned potential OrbMol-v2. DFT relaxed the lowest one or few of each, and its own lowest is given. A lower form may exist."}, "known_errors": ["This sort missed our check against whether acetylacetone etches oxide powders continuously, a little or not at all, which tests only an order. Over 9 cases, the energy of an atom's whole removal from one flat face in r²SCAN+rVV10 put 7 of 20 like pairs (35%) in the measured order, where the mark was 75% and chance gives 50%. So these energies alone don't tell which oxides an acid etches. No other acid was tested. Split afterwards, 4 of 6 pairs of one valence were right, but only 3 of the other 14. The likely reason is that these energies lack the entropy of the gas that is used up, and so favour a metal that takes more ligands.", "A search with twice the effort and another seed led DFT to a form of one of the changed surfaces over 0.1 eV lower in 11 of 46 repeated cases (by up to 1.33 eV). Those repeats were made without any deeper search. On halides, slabs with 1.5 to 2.1 times the atoms changed 12 cases' energies by 0.076 eV on average (2.1% of their mean size), and by at most 0.22. VASP, on the same structures and where it found the same total moments, changed 26 cases' energies by 0.035 eV on average (1.3% of their mean size), and by at most 0.18. A finer k-mesh changed 24 cases' energies by 0.007 eV on average (0.2% of their mean size), and by at most 0.08.", "With two or more ligands on the atom, one search alone can miss a far lower form. ", "Molecules and crystals passed our check of the changes between like cases, against measured or tabulated enthalpies, which include the vibrations that these energies lack. r²SCAN+rVV10's mean errors, with their shares of the enthalpies' mean size, were 0.17 eV (5%) for 19 sublimations of halides, 0.10 eV (9%) for 13 gaseous dimers and adducts, 0.31 eV (33%) for 9 gas reactions that each exchange two to four F for Cl (half of it from InF₃ alone) and 0.33 eV (35%) for 4 reactions that form gaseous acetylacetonates. In the first two groups its values mostly lie above the enthalpies. On r²SCAN+rVV10's structures the four shares were 4, 8, 50 and 52% in HSE06-D3(BJ); 11, 10, 39 and 46% in rev-vdW-DF2; 43, 42, 41 and 53% in RPBE; 4, 5, 35 and 24% in ωB97M-V.", "Energies are electronic ones, extrapolated to no smearing, with no zero-point, thermal or entropy terms and no spin–orbit coupling. They hold for this slab and coverage, and the slab's size wasn't varied for this case.", "These are differences between minima. No barrier was calculated, nor any decomposition of the ligands, and each gas is the one written molecule, though some would condense or form larger ones."], "doubts": ["This is one patch of 1.5 nm² of one glass, whose sites differ from each other and from other patches'. It has strained small rings, and hollows about 5 Å deep. Its two silanols are a vicinal pair, with no hydrogen bond. One top Si is strongly flattened, and may be unusually reactive.", "The reacting Si is in a strained three-membered ring, so it's probably more reactive than most of a silica surface."], "values": [{"quantity": "energy to take up the last ligand from its acid", "definition": "[the starting surface] + Hhfac → [the surface with 1 hfac on its Si atom and 1 H on its O atoms]", "eV": {"r²SCAN+rVV10": -2.13, "HSE06-D3(BJ)": -2.01, "rev-vdW-DF2": -1.72, "RPBE": -0.31, "ωB97M-V": -2.0}, "agreement": "The 4 methods with dispersion agree on the sign, and span 0.41 eV, or 19% of r²SCAN+rVV10's value. RPBE, without dispersion, has the same sign as r²SCAN+rVV10."}], "states": {"about": "All of these are r²SCAN+rVV10's, unless a key names another method. An atom's number is its place in the cell, and a bonded neighbour is any atom within about 1.3 times the sum of the covalent radii. A slab's gap and edges are those of the whole thin slab at its k-points, surface states and underside included, so they aren't the material's own. The dipole is the whole cell's, and is positive where its positive end is on top. Numbers differ from state to state. Positions are those of the reacting atom, its ligands and their bonded neighbours, or of the atoms around a vacancy, with the vacuum along +z.", "each": [{"state": "the starting surface", "formula": "Si₂₉H₈O₅₈", "bonded_neighbours_Å": {"Si79": "O94 1.62, O70 1.62, O68 1.65, O80 1.67"}, "bonds_that_tie_it_to_the_surface_Å": {"Si79": [1.62, 1.65, 1.67]}, "bader_charges_e": {"Si79": 3.34}, "gap_eV": {"r²SCAN+rVV10": 5.78, "HSE06-D3(BJ)": 6.88}, "band_edges_from_the_vacuum_eV": {"r²SCAN+rVV10": {"highest_filled": -7.85, "lowest_empty": -2.07}, "HSE06-D3(BJ)": {"highest_filled": -8.77, "lowest_empty": -1.89}}, "dipole_e_Å": -0.31, "positions_Å": "O68 11.74 6.12 13.35; O70 9.80 6.16 15.10; Si79 11.40 6.35 14.95; O80 12.15 7.78 15.38; O94 12.05 5.18 15.87"}, {"state": "the surface with 1 hfac on its Si atom and 1 H on its O atoms", "formula": "Si₂₉C₅H₁₀O₆₀F₆", "other_starts_relaxed_by_dft_lie_higher_by_eV": [0.54, 0.54, 0.68, 0.68, 0.71, 0.77], "bonded_neighbours_Å": {"Si79": "O70 1.60, O68 1.61, O94 1.62, O109 1.68", "H96": "O94 0.97"}, "bonds_that_tie_it_to_the_surface_Å": {"Si79": [1.6, 1.61]}, "ligands'_bonds_to_metal_atoms_Å": ["hfac: O97–Si71 1.80, O109–Si79 1.68"], "rise_from_its_starting_place_Å": -0.25, "bader_charges_e": {"Si79": 3.34, "O97": -1.28, "O109": -1.39, "sum over the ligands": -0.88}, "gap_eV": {"r²SCAN+rVV10": 2.52, "HSE06-D3(BJ)": 3.71}, "band_edges_from_the_vacuum_eV": {"r²SCAN+rVV10": {"highest_filled": -7.4, "lowest_empty": -4.88}, "HSE06-D3(BJ)": {"highest_filled": -8.29, "lowest_empty": -4.58}}, "dipole_e_Å": -0.2, "positions_Å": "O68 11.61 6.00 13.27; O70 9.58 4.84 14.62; Si71 9.39 0.52 14.37; Si79 10.96 5.65 14.70; O94 10.75 6.94 15.66; H96 9.82 7.14 15.85; O97 10.21 0.48 15.98; C98 11.04 1.31 16.46; C99 11.69 0.75 17.74; F100 12.30 1.71 18.44; F101 12.57 -0.20 17.44; F102 10.74 0.23 18.51; C103 11.19 2.61 15.94; C104 12.23 3.49 15.94; C105 13.68 3.20 16.34; F106 13.92 1.89 16.37; F107 13.95 3.72 17.55; F108 14.51 3.75 15.46; O109 12.12 4.71 15.47; H110 10.31 2.93 15.40"}, {"state": "Hhfac", "formula": "C₅H₂O₂F₆", "bonded_neighbours_Å": {"H1": "O14 1.01"}, "bader_charges_e": {"H1": 0.65, "O14": -1.16}}]}, "run_times": ["r²SCAN+rVV10 relaxation in our DFT code, with the learned potential PET-MAD choosing the steps, 8 runs (95 to 110 atoms): 63 to 160 s each on 16 vCPUs (AMD EPYC, AMD EPYC 9755, Intel Xeon, Intel Xeon 6975P-C).", "r²SCAN+rVV10 single point in our DFT code, with a search for lower electronic states, 8 runs (95 to 110 atoms): 76 to 257 s each on 16 vCPUs (AMD EPYC, AMD EPYC 9755, Intel Xeon, Intel Xeon Platinum 8488C).", "search for low forms with the learned potential PET-MAD and D3(BJ), 5 runs (95 to 110 atoms): 2,016 to 6,068 s each on 16 vCPUs (AMD EPYC, Intel Xeon).", "rev-vdW-DF2 single point in our DFT code, with a search for lower electronic states, 2 runs (95 to 110 atoms): 82 to 95 s each on 16 vCPUs (AMD EPYC, AMD EPYC 9755).", "RPBE single point in our DFT code, with a search for lower electronic states, 2 runs (95 to 110 atoms): 34 to 61 s each on 16 vCPUs (AMD EPYC, AMD EPYC 9755).", "HSE06-D3(BJ) single point in our DFT code, with a search for lower electronic states (95 atoms): 17 s on one H200.", "ωB97M-V single point in our DFT code, with a search for lower electronic states (95 atoms): 24 s on one H200.", "HSE06-D3(BJ) single point in our DFT code, with a search for lower electronic states (110 atoms): 17 s on one H100.", "ωB97M-V single point in our DFT code, with a search for lower electronic states (110 atoms): 35 s on one H100.", "search for a molecule's low forms with the learned potential OrbMol-v2 (15 atoms): 82 s on 8 vCPUs (AMD EPYC).", "r²SCAN+rVV10 relaxation of a molecule in our DFT code, with the learned potential OrbMol-v2 choosing the steps (15 atoms): 27 s on 16 vCPUs (AMD EPYC).", "r²SCAN+rVV10 single point of a molecule in our DFT code, with a search for lower electronic states (15 atoms): 29 s on 16 vCPUs (AMD EPYC).", "rev-vdW-DF2 single point of a molecule in our DFT code, with a search for lower electronic states (15 atoms): 20 s on 16 vCPUs (AMD EPYC).", "RPBE single point of a molecule in our DFT code, with a search for lower electronic states (15 atoms): 13 s on 16 vCPUs (AMD EPYC).", "HSE06-D3(BJ) single point of a molecule in our DFT code, with a search for lower electronic states (15 atoms): 19 s on one H200.", "ωB97M-V single point of a molecule in our DFT code, with a search for lower electronic states (15 atoms): 22 s on one H200."]}